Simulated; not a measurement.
{"formula": "ZrTiF6", "space_group": "R-3m", "property": "refractive index and optical absorption", "method": {"name": "r²SCAN+U by independent particles, moved to HSE06's gap, without excitons, local fields, phonons or spin–orbit coupling", "program": "dft", "known_error": "We have no test on magnets, and in our tests on 54 other crystals with direct gaps over 1.2 eV, it missed the refractive index measured below the gap by 3% on average."}, "notes": ["In a magnet one shift for all transitions is crude, and those within an ion's own shell, which colour many such crystals, are missing.", "HSE06 can hold up moments and open a false gap in a compound that is really a metal, as many with one d electron or a mixed valence are.", "The onsets share the error of HSE06's gap. In our tests on 44 magnetic insulators of 3d metals, HSE06 missed the measured gap, mostly an edge of absorption, by 0.7 eV on average, and was usually too wide.", "The remaining notes are on the crystal's structure and ground state.", "In our tests on five chlorides and bromides, the gap in r²SCAN with a U was up to 1.5 eV too narrow. We have tested no fluoride, whose gap may be several eV too narrow.", "r²SCAN+U can choose the wrong magnetic order, or give one to a crystal that really has none.", "With a U, an order of the d orbitals can distort a crystal far more than it really does."], "caution": "Some of these results are doubtful; see the notes after them.", "values": {"refractive_index_at_long_wavelengths": 1.64, "electronic_permittivity": 2.69, "refractive_index_at_589_nm": 3.02, "refractive_index_at_589_nm_by_polarisation": {"across c": 3.05, "along c": 2.97}, "abbe_number": null, "onset_of_direct_absorption_at_1_per_μm_eV": 1.99, "onset_above_band_gap_eV": 0.13, "onset_of_direct_absorption_at_10_per_μm_eV": 2.08, "direct_absorption_at_589_nm_per_μm": 14, "efficiency_of_an_ideal_solar_cell_0.5_μm_thick_by_direct_absorption_percent": 14.5}, "structure": {"cell": {"a": 5.866, "c": 14.2}, "sites": [["Zr", "3a", 0, 0, 0], ["Ti", "3b", 0, 0, 0.5], ["F", "18h", 0.1622, 0.8378, 0.082]], "relaxed_in": "r²SCAN+U (U = 1.4 eV on Ti)", "starting_structure": "a measured one from the Crystallography Open Database"}, "ground_state": {"method": "r²SCAN+U", "program": "dft", "energy_above_hull_meV_per_atom": 34, "magnetic_order": "antiferromagnetic"}, "notes_on_the_results": {"notes": ["Every transition is moved up by 0.40 eV, which makes the least direct gap 1.92 eV, as in HSE06. The band gap in HSE06 is 1.86 eV, and without phonons nothing is absorbed between the two.", "The transition across r²SCAN+U's least direct gap is forbidden or nearly so: its Kane energy 2|p|²/m is under 0.01 eV. No transition at that point up to 3.0 eV higher has a mean Kane energy of 1 eV.", "The polarisations' onsets lie close together: their spread, from where one reaches 1 per μm to where all do, is 0.04 eV.", "Up to 9 eV, the mean ε₂, smoothed, has peaks of 6.9 at 2.2 eV and 4.2 at 8.8 eV.", "Light of 589 nm lies above the direct gap, so the index there is the real part of a complex one, which we haven't tested and which can change fast with the wavelength. The mean index doesn't rise from 656 nm to 486, where it is 2.14 and 0.12, so it has no Abbe number.", "Sunlight (AM1.5G) offers 18.0 mA/cm² above the band gap of 1.86 eV, of which a film 500 nm thick on a mirror, with no reflection at its front, absorbs 10.2. With only the radiative loss of a perfect absorber with that gap, a film's efficiency would be 14.5%.", "The order of its spins splits polarisations that the given structure makes alike, so the spread of the onsets is unsure, and the birefringence may owe something to that order.", "The remaining notes are on the crystal's structure and ground state.", "The crystal's structure is within 0.1 Å of space group Fm-3m.", "The crystal's relaxation began in space group Fm-3m with 8 atoms in the primitive cell, and didn't keep that symmetry."]}, "run_times": {"this_property": ["HSE06 single point with band energies, with its SCF unconverged (16 atoms, 24 k-points, bands at 3 k-points, spin-polarised): 30 s on 16 vCPUs (AMD EPYC).", "HSE06 single point with band energies (16 atoms, 24 k-points, bands at 3 k-points, spin-polarised): 5.0 min on 16 vCPUs (AMD EPYC).", "r²SCAN+U single point with independent-particle optics, 2 runs (16 atoms, 216 k-points, spin-polarised): 56 s (1 k-point for the optics, 45 empty bands) and 18 min (77 empty bands) on 16 vCPUs.", "Together these used 6.5 vCPU-hours."]}}